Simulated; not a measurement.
{"formula": "La8NiAu2", "space_group": "C2/m", "property": "Mössbauer parameters", "of": {"nucleus": "197Au"}, "method": {"name": "r²SCAN", "program": "dft", "known_error": "Those of linear gold(I) were 11 to 38% too small, and those of square-planar gold(III) up to 1.9 mm/s off, most of all where the measured one is near zero."}, "notes": ["Spin–orbit coupling is left out, which can move the gradients at and beside Au. In our tests it moved some heavy elements' by next to nothing, and Bi's in Bi₂Se₃ by over half.", "The line was fitted to shifts from −1.47 to +2.45 mm/s, so one outside that range may be further off."], "structure": {"cell": {"a": 19.203, "b": 5.19, "c": 7.025, "beta": 109.38}, "sites": [["La", "4i", 0.0877, 0, 0.4571], ["La", "4i", 0.1676, 0, 0.0076], ["La", "4i", 0.297, 0, 0.6609], ["La", "4i", 0.4791, 0, 0.1972], ["Ni", "2a", 0, 0, 0], ["Au", "4i", 0.3298, 0, 0.2612]], "relaxed_in": "r²SCAN", "starting_structure": "a calculated one from the Alexandria database"}, "values": {"sites": {"Au": {"isomer_shift_mm_per_s": null, "quadrupole_splitting_mm_per_s": 2.19, "Vzz_1e21_V_per_m2": 20.3, "asymmetry": 0.36, "Vzz_axis": "towards a neighbouring La"}}}, "ground_state": {"method": "r²SCAN", "program": "dft", "energy_above_hull_meV_per_atom": null, "magnetic_order": "none"}, "notes_on_the_results": {"notes": ["The parameters are for atoms at rest. Velocities are for the γ ray of 77.3 keV. The splitting has the sign of eQVzz, for the ground level's tabulated quadrupole moment Q of +547 mb (Stone, IAEA, INDC(NDS)-0833, 2021).", "At Au the isomer shift comes out as +6.64 mm/s.", "By Löwdin's projections in the DFT code, Au's d orbitals hold 9.50 electrons, and dxy + dx²−y² − (dxz + dyz)/2 − dz² is +0.01, with z along the axis of Vzz. These counts move charge from anions to cations, so they compare only between sites with like neighbours, and to about 0.03 electron. A positive imbalance makes Vzz more positive, but uneven p orbitals, which aren't counted, often outweigh it.", "The isomer shift is against a source in Pt, from the density at the nucleus by a straight line that is fitted to the measured shifts of 12 sites. It misses those by nearly a fifth of their range, so the shift isn't given as a value.", "The remaining notes are on the crystal's structure and ground state.", "We don't give the energy above the hull, which is in doubt."]}, "run_times": {"this_property": ["r²SCAN single point with electric field gradients (11 atoms, 576 k-points): 5.2 min on 4 vCPUs (Intel Xeon).", "r²SCAN single point with electric field gradients on a coarser k-mesh as a check (11 atoms, 315 k-points): 96 s on 4 vCPUs (Intel Xeon).", "r²SCAN single point (11 atoms, 315 k-points): 28 s on 16 vCPUs (AMD EPYC).", "Together these used 35 vCPU-minutes."]}}